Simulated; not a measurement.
{"formula": "TiO2", "space_group": "I4_1/amd", "property": "the optical frequencies, with the atoms that move in each", "method": {"name": "lattice dynamics at Γ, starting from the crystal as relaxed in r²SCANh", "program": "our DFT code", "run_in": "r²SCANh", "as_run": ["Our DFT code calculated the vibrations at Γ by perturbation theory in r²SCANh, for the relaxed crystal."], "in_general": "The harmonic frequencies at the zone centre of the primitive cell are calculated in the ground state's own method and magnetic order, for a metal or an insulator. They leave out the longitudinal shift, anharmonicity and the rest of the zone, so they can't show that a crystal is stable. Against 15 or more crystals' measurements, r²SCAN's and HSE06's highest frequency was typically 2 or 3% off, more if soft. Our DFT code gives the force constants, or VASP the forces on displaced atoms, from which our own scripts take them. The scripts impose the crystal's symmetry and the acoustic sum rule, and find the modes."}, "notes": ["Our DFT code calculated the vibrations at Γ by perturbation theory in r²SCANh, for the relaxed crystal."], "values": {"lowest_optical_vibration_at_Γ_in_cm⁻¹": 142, "highest_vibration_at_Γ_without_the_longitudinal_shift_in_cm⁻¹": 642}, "structure": {"origin_choice": 2, "cell": {"a": 3.766, "c": 9.562}, "sites": [["Ti", "4a", 0, 0.75, 0.125], ["O", "8e", 0, 0.25, 0.082]], "relaxed_in": "r²SCANh", "starting_structure": "a measured one from the Crystallography Open Database"}, "notes_on_the_results": {"notes": ["Optical vibrations at Γ in cm⁻¹, each with the element that has the largest share of its kinetic energy: 142 (×2, 100% Ti), 189 (×2, 100% O), 247 (×2, 61% O), 348 (60% O), 393 (97% Ti), 431 (×2, 99% O), 516 (97% O), 532 (100% O), 561 (100% O), 642 (×2, 100% O). In a polar crystal these are the transverse frequencies.", "Each element's frequency in cm⁻¹, if one of its atoms moved in every primitive cell, all in step, with the other atoms held, as a root mean square over sites and directions: Ti 224 and O 435. That leaves out the forces between an atom and its own copies, the nearest 3.8 Å away, so an atom that moved alone could be far faster. The root mean square of all the frequencies at Γ, with the three acoustic ones as zero, is 378 cm⁻¹."]}, "run_times": {"this_calculation": ["Our DFT code, r²SCANh DFPT Γ-point phonons with their ground state (6 atoms, 243 k-points): 6.1 min on 16 vCPUs (AMD EPYC)."]}}